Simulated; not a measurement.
{"material": "amorphous Si₀.₆B₀.₄O₁.₈ on GaN", "family": "amorphous insulators on GaN and silicon carbide", "design": {"channel": "GaN", "host": "Si", "guest": "B", "share": 0.4, "nitrogen": 0}, "what": "one periodic stack of amorphous Si₀.₆B₀.₄O₁.₈ and GaN(0001), with two interfaces", "formula": "Ga120B18H18N120O90Si27", "method": "Quenched from the melt with the learned potential PET-MAD, and partly relaxed in r²SCAN with the channel's inner planes held. The barriers use this stack's line-up, HSE06 edges for the channel, and dielectric-dependent PBE0 edges for the vibrating glass. The channel is two mirrored halves, whose backs are capped with hydrogen and face each other across a gap.", "check_against_measurements": {"summary": "Barriers for holes were compared with 18 photoemission values from three groups, mostly of simple oxides on GaN. A change of insulator within one group's values was 0.63 eV off, against 1.03 eV for predicting no change, but among the metal oxides alone it was hardly better than predicting no change. Barriers for electrons failed the same check (1.6 eV off, no better than no change), and oxynitrides, the interface's own dipole and the other properties are unchecked.", "properties": {"barrier for holes": {"bar": "missed, with an error in a change of 0.63 eV, where 0.5 was allowed and predicting no change gives 1.03", "least_change_taken_as_resolved": "0.65 eV"}}, "failed": {"barrier for electrons": "an error in a change of 1.63 eV, against a bar of 0.50 and 1.60 for predicting no change"}}, "known_limit": "Against 12 measured cases on GaN and SiC, ten of this method's conduction edges were within about 0.8 eV, as often high as low. MgO's was about 3 eV too low, and that of an oxide of Al and Ti 1.5 eV too high. So a change in the barrier for electrons between insulators was no better than predicting none.", "caveats": ["By our own rule, a cell is partly crystallised if its cations' strongest Bragg peak is over half a perfect crystal's. Glassy ones have 0.15 to 0.4 of it, and some lie between.", "The hybrid's gaps of these glasses can miss those of real films by about 2 eV either way. Silica's is 9.9 eV against a measured 8.9 (Afanas'ev and Stesmans, 2000), and MgO's barriers on GaN are 2.3 eV for holes and 0.1 for electrons, against a measured 1.2 and 2.8 (Supardan and colleagues, 2019)."], "against_photoemission": "This very pair wasn't compared. In the check's SiO₂ on GaN, the barrier for holes is within 0.1 eV of the median of 2 series of measurements (whose values span 1.2 eV). This design may miss by another amount.", "quench_ps": 13.8, "partly_crystallised": false, "strongest_bragg_peak_of_the_cations": 0.186, "barriers_ev": {"electrons": 4.176, "holes": 3.063}, "r2scan_gap_at_one_k_point_ev": 2.411, "largest_force_left_ev_angstrom": 0.076, "structure_from_learned_potential": {"lattice_angstrom": [[9.567, 5.524, 0.0], [-9.567, 5.524, 0.0], [0.0, 0.0, 48.37]], "sites_fractional": [["Ga", 0.9969, 0.5037, 0.5804], ["Ga", 0.1656, 0.832, 0.5795], ["Ga", 0.9972, 0.9978, 0.5797], ["Ga", 0.1615, 0.3331, 0.5788], ["Ga", 0.3317, 0.6636, 0.581], ["Ga", 0.3286, 0.1583, 0.5823], ["Ga", 0.5017, 0.4938, 0.5802], ["Ga", 0.6754, 0.8262, 0.5794], ["Ga", 0.5052, 0.0073, 0.5808], ["Ga", 0.6699, 0.3323, 0.5808], ["Ga", 0.8254, 0.6783, 0.5788], ["Ga", 0.8388, 0.1686, 0.5771], ["N", 0.1669, 0.6659, 0.5672], ["N", 0.3353, 0.9979, 0.5668], ["N", 0.1644, 0.168, 0.5678], ["N", 0.3332, 0.4952, 0.5679], ["N", 0.5047, 0.8342, 0.5703], ["N", 0.4974, 0.3228, 0.5685], ["N", 0.654, 0.656, 0.5634], ["N", 0.8331, 0.9982, 0.5657], ["N", 0.6727, 0.1703, 0.5658], ["N", 0.8286, 0.5066, 0.5681], ["N", 0.9998, 0.8338, 0.5656], ["N", 0.0036, 0.3419, 0.5657], ["Ga", 0.1666, 0.6667, 0.5267], ["Ga", 0.3337, 0.0001, 0.5267], ["Ga", 0.1666, 0.1666, 0.5267], ["Ga", 0.3341, 0.4996, 0.5267], ["Ga", 0.5011, 0.8338, 0.5276], ["Ga", 0.4995, 0.3314, 0.5272], ["Ga", 0.6652, 0.6653, 0.5248], ["Ga", 0.8334, 0.9992, 0.5258], ["Ga", 0.667, 0.1672, 0.526], ["Ga", 0.8322, 0.501, 0.5269], ["Ga", 0.0001, 0.8333, 0.526], ["Ga", 0.001, 0.3351, 0.5257], ["N", 0.0, 0.5, 0.5131], ["N", 0.1667, 0.8333, 0.5131], ["N", 0.0, 0.0, 0.5131], ["N", 0.1667, 0.3333, 0.5131], ["N", 0.3333, 0.6667, 0.5131], ["N", 0.3333, 0.1667, 0.5131], ["N", 0.5, 0.5, 0.5131], ["N", 0.6667, 0.8333, 0.5131], ["N", 0.5, 0.0, 0.5131], ["N", 0.6667, 0.3333, 0.5131], ["N", 0.8333, 0.6667, 0.5131], ["N", 0.8333, 0.1667, 0.5131], ["Ga", 0.0, 0.5, 0.4727], ["Ga", 0.1667, 0.8333, 0.4727], ["Ga", 0.0, 0.0, 0.4727], ["Ga", 0.1667, 0.3333, 0.4727], ["Ga", 0.3333, 0.6667, 0.4727], ["Ga", 0.3333, 0.1667, 0.4727], ["Ga", 0.5, 0.5, 0.4727], ["Ga", 0.6667, 0.8333, 0.4727], ["Ga", 0.5, 0.0, 0.4727], ["Ga", 0.6667, 0.3333, 0.4727], ["Ga", 0.8333, 0.6667, 0.4727], ["Ga", 0.8333, 0.1667, 0.4727], ["N", 0.1667, 0.6667, 0.4594], ["N", 0.3333, 1.0, 0.4594], ["N", 0.1667, 0.1667, 0.4594], ["N", 0.3333, 0.5, 0.4594], ["N", 0.5, 0.8333, 0.4594], ["N", 0.5, 0.3333, 0.4594], ["N", 0.6667, 0.6667, 0.4594], ["N", 0.8333, 1.0, 0.4594], ["N", 0.6667, 0.1667, 0.4594], ["N", 0.8333, 0.5, 0.4594], ["N", 0.0, 0.8333, 0.4594], ["N", 1.0, 0.3333, 0.4594], ["Ga", 0.1667, 0.6667, 0.419], ["Ga", 0.3333, 1.0, 0.419], ["Ga", 0.1667, 0.1667, 0.419], ["Ga", 0.3333, 0.5, 0.419], ["Ga", 0.5, 0.8333, 0.419], ["Ga", 0.5, 0.3333, 0.419], ["Ga", 0.6667, 0.6667, 0.419], ["Ga", 0.8333, 1.0, 0.419], ["Ga", 0.6667, 0.1667, 0.419], ["Ga", 0.8333, 0.5, 0.419], ["Ga", 0.0, 0.8333, 0.419], ["Ga", 1.0, 0.3333, 0.419], ["N", 0.0, 0.5, 0.4057], ["N", 0.1667, 0.8333, 0.4057], ["N", 0.0, 0.0, 0.4057], ["N", 0.1667, 0.3333, 0.4057], ["N", 0.3333, 0.6667, 0.4057], ["N", 0.3333, 0.1667, 0.4057], ["N", 0.5, 0.5, 0.4057], ["N", 0.6667, 0.8333, 0.4057], ["N", 0.5, 0.0, 0.4057], ["N", 0.6667, 0.3333, 0.4057], ["N", 0.8333, 0.6667, 0.4057], ["N", 0.8333, 0.1667, 0.4057], ["Ga", 0.0, 0.5, 0.3653], ["Ga", 0.1667, 0.8333, 0.3653], ["Ga", 0.0, 0.0, 0.3653], ["Ga", 0.1667, 0.3333, 0.3653], ["Ga", 0.3333, 0.6667, 0.3653], ["Ga", 0.3333, 0.1667, 0.3653], ["Ga", 0.5, 0.5, 0.3653], ["Ga", 0.6667, 0.8333, 0.3653], ["Ga", 0.5, 0.0, 0.3653], ["Ga", 0.6667, 0.3333, 0.3653], ["Ga", 0.8333, 0.6667, 0.3653], ["Ga", 0.8333, 0.1667, 0.3653], ["N", 0.1667, 0.6667, 0.352], ["N", 0.3333, 1.0, 0.352], ["N", 0.1667, 0.1667, 0.352], ["N", 0.3333, 0.5, 0.352], ["N", 0.5, 0.8333, 0.352], ["N", 0.5, 0.3333, 0.352], ["N", 0.6667, 0.6667, 0.352], ["N", 0.8333, 1.0, 0.352], ["N", 0.6667, 0.1667, 0.352], ["N", 0.8333, 0.5, 0.352], ["N", 0.0, 0.8333, 0.352], ["N", 1.0, 0.3333, 0.352], ["H", 0.3333, 1.0, 0.331], ["H", 0.1667, 0.1667, 0.331], ["H", 0.3333, 0.5, 0.331], ["H", 0.5, 0.8333, 0.331], ["H", 0.6667, 0.6667, 0.331], ["H", 0.6667, 0.1667, 0.331], ["H", 0.8333, 0.5, 0.331], ["H", 0.0, 0.8333, 0.331], ["H", 1.0, 0.3333, 0.331], ["Ga", 0.0011, 0.5021, 0.0013], ["Ga", 0.168, 0.8405, 0.9992], ["Ga", 0.0008, 0.9991, 0.0016], ["Ga", 0.1732, 0.3243, 0.9976], ["Ga", 0.3351, 0.6701, 0.9991], ["Ga", 0.3418, 0.1687, 0.9981], ["Ga", 0.503, 0.4996, 0.0021], ["Ga", 0.6686, 0.8379, 0.9993], ["Ga", 0.5013, 0.0012, 0.0069], ["Ga", 0.6691, 0.3343, 0.9999], ["Ga", 0.8358, 0.668, 0.9996], ["Ga", 0.8388, 0.1676, 0.9988], ["N", 0.1674, 0.6699, 0.0115], ["N", 0.3354, 0.0007, 0.0144], ["N", 0.1738, 0.1629, 0.0141], ["N", 0.3332, 0.5003, 0.0117], ["N", 0.5, 0.8328, 0.0144], ["N", 0.5046, 0.3359, 0.0142], ["N", 0.6692, 0.6701, 0.0126], ["N", 0.8322, 0.001, 0.0137], ["N", 0.6711, 0.1671, 0.0134], ["N", 0.8362, 0.5005, 0.0132], ["N", 1.0, 0.8319, 0.014], ["N", 0.0087, 0.3372, 0.0116], ["Ga", 0.1671, 0.6679, 0.0531], ["Ga", 0.3319, 0.0006, 0.0544], ["Ga", 0.1682, 0.1663, 0.0536], ["Ga", 0.3323, 0.4992, 0.0529], ["Ga", 0.5003, 0.832, 0.0545], ["Ga", 0.4999, 0.3327, 0.0538], ["Ga", 0.6677, 0.6677, 0.0533], ["Ga", 0.833, 0.0001, 0.0536], ["Ga", 0.669, 0.1682, 0.0541], ["Ga", 0.8335, 0.5004, 0.0537], ["Ga", 0.0, 0.8334, 0.0537], ["Ga", 0.0019, 0.3335, 0.053], ["N", 0.0, 0.5, 0.0669], ["N", 0.1667, 0.8333, 0.0669], ["N", 0.0, 0.0, 0.0669], ["N", 0.1667, 0.3333, 0.0669], ["N", 0.3333, 0.6667, 0.0669], ["N", 0.3333, 0.1667, 0.0669], ["N", 0.5, 0.5, 0.0669], ["N", 0.6667, 0.8333, 0.0669], ["N", 0.5, 0.0, 0.0669], ["N", 0.6667, 0.3333, 0.0669], ["N", 0.8333, 0.6667, 0.0669], ["N", 0.8333, 0.1667, 0.0669], ["Ga", 0.0, 0.5, 0.1074], ["Ga", 0.1667, 0.8333, 0.1074], ["Ga", 0.0, 0.0, 0.1074], ["Ga", 0.1667, 0.3333, 0.1074], ["Ga", 0.3333, 0.6667, 0.1074], ["Ga", 0.3333, 0.1667, 0.1074], ["Ga", 0.5, 0.5, 0.1074], ["Ga", 0.6667, 0.8333, 0.1074], ["Ga", 0.5, 0.0, 0.1074], ["Ga", 0.6667, 0.3333, 0.1074], ["Ga", 0.8333, 0.6667, 0.1074], ["Ga", 0.8333, 0.1667, 0.1074], ["N", 0.1667, 0.6667, 0.1206], ["N", 0.3333, 1.0, 0.1206], ["N", 0.1667, 0.1667, 0.1206], ["N", 0.3333, 0.5, 0.1206], ["N", 0.5, 0.8333, 0.1206], ["N", 0.5, 0.3333, 0.1206], ["N", 0.6667, 0.6667, 0.1206], ["N", 0.8333, 1.0, 0.1206], ["N", 0.6667, 0.1667, 0.1206], ["N", 0.8333, 0.5, 0.1206], ["N", 0.0, 0.8333, 0.1206], ["N", 1.0, 0.3333, 0.1206], ["Ga", 0.1667, 0.6667, 0.1611], ["Ga", 0.3333, 1.0, 0.1611], ["Ga", 0.1667, 0.1667, 0.1611], ["Ga", 0.3333, 0.5, 0.1611], ["Ga", 0.5, 0.8333, 0.1611], ["Ga", 0.5, 0.3333, 0.1611], ["Ga", 0.6667, 0.6667, 0.1611], ["Ga", 0.8333, 1.0, 0.1611], ["Ga", 0.6667, 0.1667, 0.1611], ["Ga", 0.8333, 0.5, 0.1611], ["Ga", 0.0, 0.8333, 0.1611], ["Ga", 1.0, 0.3333, 0.1611], ["N", 0.0, 0.5, 0.1743], ["N", 0.1667, 0.8333, 0.1743], ["N", 0.0, 0.0, 0.1743], ["N", 0.1667, 0.3333, 0.1743], ["N", 0.3333, 0.6667, 0.1743], ["N", 0.3333, 0.1667, 0.1743], ["N", 0.5, 0.5, 0.1743], ["N", 0.6667, 0.8333, 0.1743], ["N", 0.5, 0.0, 0.1743], ["N", 0.6667, 0.3333, 0.1743], ["N", 0.8333, 0.6667, 0.1743], ["N", 0.8333, 0.1667, 0.1743], ["Ga", 0.0, 0.5, 0.2148], ["Ga", 0.1667, 0.8333, 0.2148], ["Ga", 0.0, 0.0, 0.2148], ["Ga", 0.1667, 0.3333, 0.2148], ["Ga", 0.3333, 0.6667, 0.2148], ["Ga", 0.3333, 0.1667, 0.2148], ["Ga", 0.5, 0.5, 0.2148], ["Ga", 0.6667, 0.8333, 0.2148], ["Ga", 0.5, 0.0, 0.2148], ["Ga", 0.6667, 0.3333, 0.2148], ["Ga", 0.8333, 0.6667, 0.2148], ["Ga", 0.8333, 0.1667, 0.2148], ["N", 0.1667, 0.6667, 0.228], ["N", 0.3333, 1.0, 0.228], ["N", 0.1667, 0.1667, 0.228], ["N", 0.3333, 0.5, 0.228], ["N", 0.5, 0.8333, 0.228], ["N", 0.5, 0.3333, 0.228], ["N", 0.6667, 0.6667, 0.228], ["N", 0.8333, 1.0, 0.228], ["N", 0.6667, 0.1667, 0.228], ["N", 0.8333, 0.5, 0.228], ["N", 0.0, 0.8333, 0.228], ["N", 1.0, 0.3333, 0.228], ["H", 0.3333, 1.0, 0.2491], ["H", 0.1667, 0.1667, 0.2491], ["H", 0.3333, 0.5, 0.2491], ["H", 0.5, 0.8333, 0.2491], ["H", 0.6667, 0.6667, 0.2491], ["H", 0.6667, 0.1667, 0.2491], ["H", 0.8333, 0.5, 0.2491], ["H", 0.0, 0.8333, 0.2491], ["H", 1.0, 0.3333, 0.2491], ["Si", 0.0983, 0.1306, 0.9453], ["Si", 0.5701, 0.5282, 0.7578], ["O", 0.4902, 0.6389, 0.927], ["O", 0.1999, 0.4797, 0.7368], ["O", 0.7677, 0.8163, 0.6981], ["Si", 0.5537, 0.2406, 0.945], ["Si", 0.2493, 0.9752, 0.6873], ["B", 0.0611, 0.5433, 0.9312], ["O", 0.5977, 0.8652, 0.7299], ["B", 0.4993, 0.5558, 0.9439], ["B", 0.7211, 0.997, 0.8179], ["O", 0.8805, 0.1803, 0.8702], ["Si", 0.0084, 0.4545, 0.8324], ["B", 0.2988, 0.5188, 0.6329], ["O", 0.9643, 0.4952, 0.6174], ["O", 0.1018, 0.1738, 0.8487], ["O", 0.0059, 0.5948, 0.9509], ["O", 0.974, 0.1746, 0.6615], ["O", 0.6412, 0.5902, 0.6683], ["O", 0.6924, 0.3324, 0.9632], ["O", 0.2615, 0.4119, 0.7851], ["Si", 0.8419, 0.1056, 0.6407], ["Si", 0.2272, 0.892, 0.7469], ["Si", 0.1339, 0.2983, 0.6616], ["B", 0.2338, 0.7439, 0.6812], ["O", 0.7178, 0.1385, 0.6496], ["O", 0.233, 0.0949, 0.8107], ["O", 0.3102, 0.6243, 0.6177], ["B", 0.9572, 0.6906, 0.9468], ["O", 0.4987, 0.878, 0.9195], ["Si", 0.9845, 0.1023, 0.7584], ["O", 0.3975, 0.6597, 0.8122], ["Si", 0.3914, 0.5137, 0.8053], ["O", 0.6149, 0.425, 0.8376], ["O", 0.1051, 0.6022, 0.9059], ["O", 0.6392, 0.0914, 0.7542], ["O", 0.9831, 0.0104, 0.9651], ["O", 0.2761, 0.1218, 0.6186], ["B", 0.3547, 0.2399, 0.674], ["O", 0.6322, 0.8434, 0.9626], ["Si", 0.0319, 0.7808, 0.846], ["O", 0.1115, 0.7222, 0.8651], ["O", 0.1893, 0.9042, 0.9642], ["O", 0.7838, 0.3381, 0.7772], ["O", 0.3971, 0.5345, 0.6519], ["B", 0.7689, 0.4517, 0.7716], ["B", 0.8527, 0.4242, 0.6332], ["O", 0.1039, 0.9439, 0.8544], ["O", 0.9919, 0.306, 0.8243], ["Si", 0.2531, 0.3835, 0.7519], ["O", 0.3802, 0.4336, 0.8337], ["B", 0.5966, 0.4131, 0.897], ["O", 0.1016, 0.5065, 0.8609], ["O", 0.058, 0.7792, 0.8127], ["O", 0.8694, 0.9658, 0.7413], ["B", 0.1638, 0.0453, 0.7866], ["O", 0.0717, 0.5549, 0.8054], ["O", 0.9973, 0.5013, 0.7087], ["Si", 0.4934, 0.7783, 0.944], ["O", 0.2688, 0.6712, 0.6992], ["O", 0.0193, 0.1796, 0.9233], ["O", 0.1445, 0.4116, 0.6835], ["O", 0.67, 0.6814, 0.7443], ["O", 0.2013, 0.2734, 0.9629], ["Si", 0.1491, 0.9748, 0.6302], ["O", 0.17, 0.9067, 0.7166], ["O", 0.8759, 0.7931, 0.6504], ["O", 0.9048, 0.1848, 0.7682], ["O", 0.5102, 0.4867, 0.9632], ["B", 0.7917, 0.1687, 0.8905], ["O", 0.8565, 0.1923, 0.9622], ["O", 0.4157, 0.434, 0.7426], ["O", 0.8479, 0.0253, 0.8278], ["B", 0.6507, 0.1709, 0.6298], ["Si", 0.7669, 0.5039, 0.8533], ["O", 0.8583, 0.4397, 0.8406], ["O", 0.6127, 0.8634, 0.8206], ["O", 0.3816, 0.9155, 0.7406], ["B", 0.5703, 0.0194, 0.9139], ["O", 0.7285, 0.4605, 0.8861], ["Si", 0.0358, 0.6631, 0.7894], ["O", 0.1336, 0.2221, 0.7444], ["B", 0.8538, 0.8693, 0.6299], ["B", 0.1283, 0.9183, 0.9408], ["O", 0.1415, 0.9638, 0.6634], ["Si", 0.7606, 0.1823, 0.7764], ["Si", 0.4603, 0.3728, 0.8517], ["O", 0.4691, 0.336, 0.6604], ["O", 0.2305, 0.2387, 0.6726], ["Si", 0.9451, 0.2644, 0.9351], ["O", 0.0052, 0.9788, 0.6189], ["O", 0.4884, 0.8394, 0.7791], ["O", 0.6512, 0.4389, 0.7592], ["O", 0.5517, 0.1069, 0.9303], ["O", 0.8499, 0.6755, 0.9623], ["O", 0.0242, 0.7988, 0.9283], ["O", 0.1502, 0.843, 0.6164], ["Si", 0.5261, 0.9273, 0.7506], ["O", 0.7047, 0.1004, 0.8057], ["O", 0.3526, 0.2047, 0.8554], ["Si", 0.5168, 0.4904, 0.6483], ["O", 0.169, 0.0493, 0.9298], ["O", 0.1038, 0.6789, 0.6687], ["O", 0.5358, 0.5532, 0.7892], ["O", 0.5519, 0.3405, 0.9206], ["O", 0.7195, 0.3164, 0.6207], ["O", 0.1835, 0.3792, 0.6303], ["Si", 0.9546, 0.5679, 0.6827], ["Si", 0.1963, 0.103, 0.8428], ["O", 0.9018, 0.1866, 0.6119], ["O", 0.8411, 0.2646, 0.9114], ["Si", 0.9574, 0.1706, 0.843], ["O", 0.2275, 0.0099, 0.7665], ["O", 0.7796, 0.9402, 0.6375], ["O", 0.3516, 0.7064, 0.9619], ["O", 0.536, 0.0798, 0.6161], ["O", 0.8512, 0.4477, 0.6607], ["O", 0.7821, 0.7835, 0.6056], ["O", 0.8746, 0.5822, 0.7788], ["O", 0.6567, 0.0601, 0.8911], ["O", 0.5547, 0.4965, 0.616], ["O", 0.1331, 0.7421, 0.7627], ["O", 0.3636, 0.1398, 0.6892], ["B", 0.4997, 0.7896, 0.8039], ["O", 0.8632, 0.6747, 0.8507], ["Si", 0.7262, 0.8325, 0.7291], ["O", 0.3213, 0.884, 0.6779], ["Si", 0.1513, 0.5127, 0.7079], ["Si", 0.791, 0.7145, 0.6777], ["O", 0.5015, 0.4365, 0.8828], ["O", 0.4191, 0.1781, 0.9646], ["B", 0.106, 0.6088, 0.8777], ["O", 0.8735, 0.6464, 0.6934], ["O", 0.0652, 0.4281, 0.9401], ["O", 0.0383, 0.0406, 0.7829]]}, "structure_after_r2scan": {"lattice_angstrom": [[9.567, 5.524, 0.0], [-9.567, 5.524, 0.0], [0.0, 0.0, 48.37]], "sites_fractional": [["Ga", 0.9953, 0.5016, 0.5805], ["Ga", 0.1642, 0.8314, 0.5797], ["Ga", 0.9962, 0.9973, 0.5794], ["Ga", 0.1599, 0.332, 0.5811], ["Ga", 0.3299, 0.6622, 0.5807], ["Ga", 0.3267, 0.158, 0.582], ["Ga", 0.5002, 0.4928, 0.5798], ["Ga", 0.674, 0.8248, 0.5795], ["Ga", 0.5037, 0.0061, 0.5808], ["Ga", 0.6679, 0.3312, 0.5805], ["Ga", 0.8245, 0.6769, 0.5788], ["Ga", 0.8375, 0.1676, 0.5767], ["N", 0.165, 0.6652, 0.5673], ["N", 0.3342, 0.9973, 0.5669], ["N", 0.163, 0.168, 0.5678], ["N", 0.3313, 0.4936, 0.568], ["N", 0.5033, 0.8331, 0.5702], ["N", 0.4961, 0.322, 0.5681], ["N", 0.6535, 0.6553, 0.5633], ["N", 0.8317, 0.9966, 0.5656], ["N", 0.671, 0.1692, 0.5658], ["N", 0.8275, 0.5053, 0.568], ["N", 0.9988, 0.8331, 0.5656], ["N", 0.0034, 0.3409, 0.5659], ["Ga", 0.1662, 0.6667, 0.5268], ["Ga", 0.3335, 1.0, 0.5268], ["Ga", 0.1664, 0.1674, 0.5269], ["Ga", 0.3333, 0.4987, 0.527], ["Ga", 0.5009, 0.8336, 0.5276], ["Ga", 0.4994, 0.3313, 0.5271], ["Ga", 0.6651, 0.6652, 0.5248], ["Ga", 0.8333, 0.999, 0.5258], ["Ga", 0.6668, 0.1671, 0.526], ["Ga", 0.8322, 0.501, 0.527], ["Ga", 0.0, 0.8333, 0.526], ["Ga", 0.0018, 0.3354, 0.526], ["N", 0.0, 0.5, 0.5131], ["N", 0.1667, 0.8333, 0.5131], ["N", 0.0, 0.0, 0.5131], ["N", 0.1667, 0.3333, 0.5131], ["N", 0.3333, 0.6667, 0.5131], ["N", 0.3333, 0.1667, 0.5131], ["N", 0.5, 0.5, 0.5131], ["N", 0.6667, 0.8333, 0.5131], ["N", 0.5, 0.0, 0.5131], ["N", 0.6667, 0.3333, 0.5131], ["N", 0.8333, 0.6667, 0.5131], ["N", 0.8333, 0.1667, 0.5131], ["Ga", 0.0, 0.5, 0.4727], ["Ga", 0.1667, 0.8333, 0.4727], ["Ga", 0.0, 0.0, 0.4727], ["Ga", 0.1667, 0.3333, 0.4727], ["Ga", 0.3333, 0.6667, 0.4727], ["Ga", 0.3333, 0.1667, 0.4727], ["Ga", 0.5, 0.5, 0.4727], ["Ga", 0.6667, 0.8333, 0.4727], ["Ga", 0.5, 0.0, 0.4727], ["Ga", 0.6667, 0.3333, 0.4727], ["Ga", 0.8333, 0.6667, 0.4727], ["Ga", 0.8333, 0.1667, 0.4727], ["N", 0.1667, 0.6667, 0.4594], ["N", 0.3333, 1.0, 0.4594], ["N", 0.1667, 0.1667, 0.4594], ["N", 0.3333, 0.5, 0.4594], ["N", 0.5, 0.8333, 0.4594], ["N", 0.5, 0.3333, 0.4594], ["N", 0.6667, 0.6667, 0.4594], ["N", 0.8333, 1.0, 0.4594], ["N", 0.6667, 0.1667, 0.4594], ["N", 0.8333, 0.5, 0.4594], ["N", 0.0, 0.8333, 0.4594], ["N", 1.0, 0.3333, 0.4594], ["Ga", 0.1667, 0.6667, 0.419], ["Ga", 0.3333, 1.0, 0.419], ["Ga", 0.1667, 0.1667, 0.419], ["Ga", 0.3333, 0.5, 0.419], ["Ga", 0.5, 0.8333, 0.419], ["Ga", 0.5, 0.3333, 0.419], ["Ga", 0.6667, 0.6667, 0.419], ["Ga", 0.8333, 1.0, 0.419], ["Ga", 0.6667, 0.1667, 0.419], ["Ga", 0.8333, 0.5, 0.419], ["Ga", 0.0, 0.8333, 0.419], ["Ga", 1.0, 0.3333, 0.419], ["N", 0.0, 0.5, 0.4057], ["N", 0.1667, 0.8333, 0.4057], ["N", 0.0, 0.0, 0.4057], ["N", 0.1667, 0.3333, 0.4057], ["N", 0.3333, 0.6667, 0.4057], ["N", 0.3333, 0.1667, 0.4057], ["N", 0.5, 0.5, 0.4057], ["N", 0.6667, 0.8333, 0.4057], ["N", 0.5, 0.0, 0.4057], ["N", 0.6667, 0.3333, 0.4057], ["N", 0.8333, 0.6667, 0.4057], ["N", 0.8333, 0.1667, 0.4057], ["Ga", 0.0, 0.5, 0.3653], ["Ga", 0.1667, 0.8333, 0.3653], ["Ga", 0.0, 0.0, 0.3653], ["Ga", 0.1667, 0.3333, 0.3653], ["Ga", 0.3333, 0.6667, 0.3653], ["Ga", 0.3333, 0.1667, 0.3653], ["Ga", 0.5, 0.5, 0.3653], ["Ga", 0.6667, 0.8333, 0.3653], ["Ga", 0.5, 0.0, 0.3653], ["Ga", 0.6667, 0.3333, 0.3653], ["Ga", 0.8333, 0.6667, 0.3653], ["Ga", 0.8333, 0.1667, 0.3653], ["N", 0.1667, 0.6667, 0.352], ["N", 0.3333, 1.0, 0.352], ["N", 0.1667, 0.1667, 0.352], ["N", 0.3333, 0.5, 0.352], ["N", 0.5, 0.8333, 0.352], ["N", 0.5, 0.3333, 0.352], ["N", 0.6667, 0.6667, 0.352], ["N", 0.8333, 1.0, 0.352], ["N", 0.6667, 0.1667, 0.352], ["N", 0.8333, 0.5, 0.352], ["N", 0.0, 0.8333, 0.352], ["N", 1.0, 0.3333, 0.352], ["H", 0.3333, 1.0, 0.331], ["H", 0.1667, 0.1667, 0.331], ["H", 0.3333, 0.5, 0.331], ["H", 0.5, 0.8333, 0.331], ["H", 0.6667, 0.6667, 0.331], ["H", 0.6667, 0.1667, 0.331], ["H", 0.8333, 0.5, 0.331], ["H", 0.0, 0.8333, 0.331], ["H", 1.0, 0.3333, 0.331], ["Ga", 0.0009, 0.5034, 0.9998], ["Ga", 0.1665, 0.8429, 0.9989], ["Ga", 0.0001, 0.0012, 0.0012], ["Ga", 0.1724, 0.3277, 0.9982], ["Ga", 0.3346, 0.6719, 0.9992], ["Ga", 0.3399, 0.169, 0.9987], ["Ga", 0.5024, 0.5007, 0.0022], ["Ga", 0.6676, 0.8379, 0.9994], ["Ga", 0.5015, 0.0025, 0.0065], ["Ga", 0.6679, 0.3361, 0.9995], ["Ga", 0.8335, 0.6696, 0.9998], ["Ga", 0.8365, 0.1675, 0.9992], ["N", 0.1663, 0.6715, 0.0112], ["N", 0.3351, 0.0014, 0.0142], ["N", 0.1731, 0.1652, 0.014], ["N", 0.3333, 0.5026, 0.012], ["N", 0.4998, 0.8344, 0.0144], ["N", 0.5041, 0.3372, 0.0144], ["N", 0.6678, 0.6709, 0.013], ["N", 0.831, 0.0013, 0.0139], ["N", 0.6701, 0.1696, 0.0134], ["N", 0.8362, 0.5022, 0.0127], ["N", 0.9989, 0.834, 0.014], ["N", 0.0069, 0.3381, 0.0115], ["Ga", 0.1665, 0.6678, 0.0528], ["Ga", 0.332, 0.0005, 0.0543], ["Ga", 0.1679, 0.1664, 0.0535], ["Ga", 0.3325, 0.4996, 0.053], ["Ga", 0.5003, 0.8324, 0.0544], ["Ga", 0.5001, 0.3331, 0.0539], ["Ga", 0.6674, 0.6678, 0.0534], ["Ga", 0.8328, 1.0, 0.0536], ["Ga", 0.6686, 0.1684, 0.054], ["Ga", 0.8337, 0.5005, 0.0533], ["Ga", 0.9998, 0.8337, 0.0536], ["Ga", 0.0017, 0.3341, 0.0528], ["N", 0.0, 0.5, 0.0669], ["N", 0.1667, 0.8333, 0.0669], ["N", 0.0, 0.0, 0.0669], ["N", 0.1667, 0.3333, 0.0669], ["N", 0.3333, 0.6667, 0.0669], ["N", 0.3333, 0.1667, 0.0669], ["N", 0.5, 0.5, 0.0669], ["N", 0.6667, 0.8333, 0.0669], ["N", 0.5, 0.0, 0.0669], ["N", 0.6667, 0.3333, 0.0669], ["N", 0.8333, 0.6667, 0.0669], ["N", 0.8333, 0.1667, 0.0669], ["Ga", 0.0, 0.5, 0.1074], ["Ga", 0.1667, 0.8333, 0.1074], ["Ga", 0.0, 0.0, 0.1074], ["Ga", 0.1667, 0.3333, 0.1074], ["Ga", 0.3333, 0.6667, 0.1074], ["Ga", 0.3333, 0.1667, 0.1074], ["Ga", 0.5, 0.5, 0.1074], ["Ga", 0.6667, 0.8333, 0.1074], ["Ga", 0.5, 0.0, 0.1074], ["Ga", 0.6667, 0.3333, 0.1074], ["Ga", 0.8333, 0.6667, 0.1074], ["Ga", 0.8333, 0.1667, 0.1074], ["N", 0.1667, 0.6667, 0.1206], ["N", 0.3333, 1.0, 0.1206], ["N", 0.1667, 0.1667, 0.1206], ["N", 0.3333, 0.5, 0.1206], ["N", 0.5, 0.8333, 0.1206], ["N", 0.5, 0.3333, 0.1206], ["N", 0.6667, 0.6667, 0.1206], ["N", 0.8333, 1.0, 0.1206], ["N", 0.6667, 0.1667, 0.1206], ["N", 0.8333, 0.5, 0.1206], ["N", 0.0, 0.8333, 0.1206], ["N", 1.0, 0.3333, 0.1206], ["Ga", 0.1667, 0.6667, 0.1611], ["Ga", 0.3333, 1.0, 0.1611], ["Ga", 0.1667, 0.1667, 0.1611], ["Ga", 0.3333, 0.5, 0.1611], ["Ga", 0.5, 0.8333, 0.1611], ["Ga", 0.5, 0.3333, 0.1611], ["Ga", 0.6667, 0.6667, 0.1611], ["Ga", 0.8333, 1.0, 0.1611], ["Ga", 0.6667, 0.1667, 0.1611], ["Ga", 0.8333, 0.5, 0.1611], ["Ga", 0.0, 0.8333, 0.1611], ["Ga", 1.0, 0.3333, 0.1611], ["N", 0.0, 0.5, 0.1743], ["N", 0.1667, 0.8333, 0.1743], ["N", 0.0, 0.0, 0.1743], ["N", 0.1667, 0.3333, 0.1743], ["N", 0.3333, 0.6667, 0.1743], ["N", 0.3333, 0.1667, 0.1743], ["N", 0.5, 0.5, 0.1743], ["N", 0.6667, 0.8333, 0.1743], ["N", 0.5, 0.0, 0.1743], ["N", 0.6667, 0.3333, 0.1743], ["N", 0.8333, 0.6667, 0.1743], ["N", 0.8333, 0.1667, 0.1743], ["Ga", 0.0, 0.5, 0.2148], ["Ga", 0.1667, 0.8333, 0.2148], ["Ga", 0.0, 0.0, 0.2148], ["Ga", 0.1667, 0.3333, 0.2148], ["Ga", 0.3333, 0.6667, 0.2148], ["Ga", 0.3333, 0.1667, 0.2148], ["Ga", 0.5, 0.5, 0.2148], ["Ga", 0.6667, 0.8333, 0.2148], ["Ga", 0.5, 0.0, 0.2148], ["Ga", 0.6667, 0.3333, 0.2148], ["Ga", 0.8333, 0.6667, 0.2148], ["Ga", 0.8333, 0.1667, 0.2148], ["N", 0.1667, 0.6667, 0.228], ["N", 0.3333, 1.0, 0.228], ["N", 0.1667, 0.1667, 0.228], ["N", 0.3333, 0.5, 0.228], ["N", 0.5, 0.8333, 0.228], ["N", 0.5, 0.3333, 0.228], ["N", 0.6667, 0.6667, 0.228], ["N", 0.8333, 1.0, 0.228], ["N", 0.6667, 0.1667, 0.228], ["N", 0.8333, 0.5, 0.228], ["N", 0.0, 0.8333, 0.228], ["N", 1.0, 0.3333, 0.228], ["H", 0.3333, 1.0, 0.2491], ["H", 0.1667, 0.1667, 0.2491], ["H", 0.3333, 0.5, 0.2491], ["H", 0.5, 0.8333, 0.2491], ["H", 0.6667, 0.6667, 0.2491], ["H", 0.6667, 0.1667, 0.2491], ["H", 0.8333, 0.5, 0.2491], ["H", 0.0, 0.8333, 0.2491], ["H", 1.0, 0.3333, 0.2491], ["Si", 0.0945, 0.1454, 0.9452], ["Si", 0.542, 0.5243, 0.757], ["O", 0.4844, 0.6385, 0.9268], ["O", 0.1787, 0.4691, 0.7335], ["O", 0.7546, 0.8176, 0.6976], ["Si", 0.5426, 0.2428, 0.9448], ["Si", 0.2394, 0.9776, 0.6876], ["B", 0.0379, 0.546, 0.9332], ["O", 0.5751, 0.8656, 0.7263], ["B", 0.4965, 0.5569, 0.9437], ["B", 0.6775, 0.0077, 0.8184], ["O", 0.8649, 0.1958, 0.8705], ["Si", 0.9765, 0.4579, 0.8311], ["B", 0.2928, 0.514, 0.6317], ["O", 0.9595, 0.4908, 0.6174], ["O", 0.0654, 0.1697, 0.8455], ["O", 0.0008, 0.6143, 0.9527], ["O", 0.9723, 0.1655, 0.6604], ["O", 0.6328, 0.594, 0.6676], ["O", 0.6827, 0.3391, 0.9624], ["O", 0.2335, 0.4111, 0.7838], ["Si", 0.8373, 0.1028, 0.6403], ["Si", 0.2059, 0.8932, 0.747], ["Si", 0.1287, 0.2953, 0.66], ["B", 0.2212, 0.7454, 0.6805], ["O", 0.7183, 0.1413, 0.65], ["O", 0.2045, 0.0845, 0.8108], ["O", 0.299, 0.6188, 0.6172], ["B", 0.9505, 0.7079, 0.9474], ["O", 0.499, 0.8806, 0.92], ["Si", 0.9558, 0.0956, 0.7587], ["O", 0.3696, 0.6612, 0.8103], ["Si", 0.3628, 0.5144, 0.804], ["O", 0.5772, 0.421, 0.8365], ["O", 0.0698, 0.5844, 0.9065], ["O", 0.6188, 0.0902, 0.7519], ["O", 0.9813, 0.0254, 0.9653], ["O", 0.2737, 0.1236, 0.6183], ["B", 0.351, 0.2426, 0.6749], ["O", 0.6292, 0.8389, 0.9627], ["Si", 0.9905, 0.7775, 0.8466], ["O", 0.0545, 0.7143, 0.8688], ["O", 0.1805, 0.9201, 0.9651], ["O", 0.7662, 0.3426, 0.7737], ["O", 0.3879, 0.5286, 0.6511], ["B", 0.7457, 0.4539, 0.7699], ["B", 0.8451, 0.424, 0.6327], ["O", 0.0657, 0.9415, 0.8546], ["O", 0.9586, 0.309, 0.8232], ["Si", 0.2265, 0.3754, 0.7509], ["O", 0.3497, 0.4375, 0.8333], ["B", 0.5696, 0.4055, 0.8956], ["O", 0.0661, 0.5113, 0.8599], ["O", 0.0261, 0.7743, 0.8138], ["O", 0.8394, 0.9586, 0.7421], ["B", 0.1376, 0.0412, 0.7863], ["O", 0.0465, 0.5569, 0.8043], ["O", 0.9837, 0.4987, 0.7068], ["Si", 0.4915, 0.7785, 0.944], ["O", 0.2556, 0.6679, 0.6972], ["O", 0.0127, 0.1948, 0.9238], ["O", 0.1285, 0.4144, 0.6787], ["O", 0.6376, 0.6764, 0.7427], ["O", 0.1974, 0.2878, 0.9626], ["Si", 0.1462, 0.9769, 0.6299], ["O", 0.1538, 0.9066, 0.7161], ["O", 0.8718, 0.7959, 0.6511], ["O", 0.8775, 0.1784, 0.769], ["O", 0.5122, 0.4935, 0.9633], ["B", 0.7762, 0.1786, 0.8912], ["O", 0.8361, 0.1834, 0.9625], ["O", 0.3887, 0.4237, 0.7421], ["O", 0.8025, 0.0303, 0.8283], ["B", 0.6482, 0.1687, 0.6299], ["Si", 0.731, 0.5038, 0.8512], ["O", 0.8263, 0.4467, 0.8375], ["O", 0.5625, 0.8788, 0.8228], ["O", 0.3586, 0.9109, 0.7418], ["B", 0.5607, 0.0219, 0.915], ["O", 0.6996, 0.4564, 0.8838], ["Si", 0.0077, 0.665, 0.7893], ["O", 0.1046, 0.2138, 0.7444], ["B", 0.8493, 0.8675, 0.6296], ["B", 0.1227, 0.9334, 0.9411], ["O", 0.1375, 0.9713, 0.663], ["Si", 0.7353, 0.1843, 0.7746], ["Si", 0.4246, 0.3707, 0.8513], ["O", 0.4663, 0.3363, 0.6612], ["O", 0.2293, 0.2472, 0.6736], ["Si", 0.9279, 0.2672, 0.9364], ["O", 0.001, 0.9779, 0.6185], ["O", 0.4872, 0.8345, 0.7762], ["O", 0.6257, 0.4381, 0.7582], ["O", 0.5385, 0.1023, 0.9329], ["O", 0.8424, 0.6923, 0.9626], ["O", 0.0186, 0.8138, 0.9286], ["O", 0.1485, 0.8449, 0.6166], ["Si", 0.5079, 0.9251, 0.7486], ["O", 0.6691, 0.1111, 0.8043], ["O", 0.3143, 0.204, 0.8551], ["Si", 0.5106, 0.4882, 0.6481], ["O", 0.1638, 0.0636, 0.9295], ["O", 0.0904, 0.6849, 0.6684], ["O", 0.5068, 0.5501, 0.7883], ["O", 0.534, 0.3339, 0.9194], ["O", 0.7137, 0.3134, 0.6203], ["O", 0.1818, 0.3704, 0.6276], ["Si", 0.9415, 0.5709, 0.682], ["Si", 0.1605, 0.0982, 0.842], ["O", 0.8964, 0.1851, 0.6118], ["O", 0.8265, 0.2708, 0.9128], ["Si", 0.924, 0.1741, 0.8419], ["O", 0.2042, 0.0132, 0.7656], ["O", 0.7724, 0.9376, 0.6363], ["O", 0.3498, 0.7089, 0.9621], ["O", 0.5347, 0.0734, 0.6165], ["O", 0.8378, 0.454, 0.6596], ["O", 0.7791, 0.7792, 0.6058], ["O", 0.8475, 0.5844, 0.7782], ["O", 0.6415, 0.07, 0.8915], ["O", 0.5475, 0.4917, 0.6159], ["O", 0.1076, 0.7463, 0.7632], ["O", 0.3555, 0.1414, 0.6905], ["B", 0.472, 0.7932, 0.8031], ["O", 0.8196, 0.6752, 0.8492], ["Si", 0.7007, 0.8291, 0.7278], ["O", 0.3108, 0.886, 0.6783], ["Si", 0.1363, 0.5087, 0.7048], ["Si", 0.7814, 0.7169, 0.6778], ["O", 0.4701, 0.4279, 0.8828], ["O", 0.4092, 0.1865, 0.9645], ["B", 0.0632, 0.6032, 0.8786], ["O", 0.8606, 0.647, 0.694], ["O", 0.0357, 0.4315, 0.9452], ["O", 0.0107, 0.0344, 0.7832]]}, "definitions": "The barrier for holes is the channel's valence edge less the insulator's, and that for electrons is the insulator's conduction edge less the channel's. By our own rule, the glass's valence edge passes over one filled level for every 20 anions, which in oxides usually puts it 0.2 to 0.7 eV under the highest, and with nitrogen can put it further. Its conduction edge passes over up to as many empty levels that are spread over fewer than ten atoms.", "run_times": ["r²SCAN and HSE06 on the channel's crystal (4 atoms): 11 s on 16 vCPUs (Intel Xeon).", "melt, quench and vibrations of the glass with PET-MAD, 6 runs (126 atoms): 2,717 to 3,313 s each on 4 vCPUs (AMD EPYC).", "r²SCAN relaxation of the glass in the DFT code, 6 runs (126 atoms): 132 to 753 s each on 16 vCPUs (AMD EPYC, Intel Xeon).", "levels of the glass in the DFT code, once with HSE06 and twice with dielectric-dependent PBE0, 6 runs (126 atoms): 256 to 640 s each on 16 vCPUs (AMD EPYC, Intel Xeon).", "melt and quench of the insulator on the channel with PET-MAD, 10 runs (303 atoms): 799 to 2,002 s each on 16 vCPUs (AMD EPYC, Intel Xeon).", "r²SCAN relaxation of the stack in the DFT code, 10 runs (393 atoms): 283 to 807 s each on 16 vCPUs (AMD EPYC)."]}